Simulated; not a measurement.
{"formula": "C14H11EuN2O11", "space_group": "P-1", "property": "band gap and magnetic moments under pressure", "method": {"name": "r²SCAN+rVV10, from cells of slightly less and more volume with the shape and atoms relaxed, at 0 K", "program": "dft", "known_error": "In our tests of r²SCAN on nine mostly stiff crystals without moments, the gap's dE/d ln V was on average 1.0 eV from the measured one and its dE/dP 7 meV per GPa, though a soft crystal's error per GPa can be many times that, and those tests say nothing of a magnet's slopes."}, "notes": ["Its molecules, chains or layers are only weakly bound to one another, so the modulus, and any slope per GPa, is rough.", "The remaining notes are on the crystal's structure and ground state.", "r²SCAN puts Eu's filled 4f levels too high, which narrows the gap of a compound of divalent Eu or closes it, and its volume can be 5% too small. It also binds trivalent Eu too weakly, by about 0.6 eV for each Eu atom beyond its usual error, in our test against measurement.", "Beside the open 4f shell of trivalent Ce, Eu or Yb, the gap in r²SCAN+rVV10 usually opens at the 4f levels, and was 4 to 8 times too narrow in our tests on five oxides.", "r²SCAN+rVV10 can choose the wrong magnetic order, or give one to a crystal that really has none."], "caution": "Some of these results are doubtful; see the notes after them.", "values": {"gap_slope_with_pressure_meV_per_GPa": null, "gap_slope_with_log_volume_eV": null, "least_direct_gap_slope_with_log_volume_eV": null, "log_moment_slope_with_log_volume": -0.03, "hydrostatic_bulk_modulus_GPa": 25.4}, "structure": {"cell": {"a": 8.987, "b": 9.254, "c": 9.188, "alpha": 85.96, "beta": 90.05, "gamma": 85.15}, "sites": [["N", "2i", 0.1243, 0.1658, 0.1656], ["N", "2i", 0.135, 0.8787, 0.724], ["H", "2i", 0.0153, 0.6636, 0.526], ["H", "2i", 0.132, 0.4026, 0.4152], ["H", "2i", 0.3031, 0.245, 0.6788], ["H", "2i", 0.3225, 0.6727, 0.0614], ["H", "2i", 0.3231, 0.5865, 0.3315], ["H", "2i", 0.3142, 0.5068, 0.5381], ["H", "2i", 0.4016, 0.3865, 0.4449], ["H", "2i", 0.4185, 0.6471, 0.9263], ["H", "2i", 0.4368, 0.024, 0.5828], ["H", "2i", 0.461, 0.883, 0.1829], ["H", "2i", 0.4926, 0.1433, 0.1002], ["Eu", "2i", 0.0903, 0.6283, 0.8489], ["C", "2i", 0.0535, 0.2663, 0.8261], ["C", "2i", 0.0532, 0.9991, 0.7588], ["C", "2i", 0.1044, 0.0275, 0.2071], ["C", "2i", 0.1172, 0.1332, 0.7549], ["C", "2i", 0.2227, 0.7788, 0.3028], ["C", "2i", 0.2282, 0.9236, 0.2226], ["C", "2i", 0.2557, 0.141, 0.6884], ["C", "2i", 0.26, 0.2062, 0.1332], ["C", "2i", 0.2715, 0.3666, 0.0988], ["C", "2i", 0.2699, 0.8868, 0.6656], ["C", "2i", 0.3309, 0.0184, 0.6372], ["C", "2i", 0.3517, 0.7449, 0.6298], ["C", "2i", 0.3669, 0.9642, 0.1768], ["C", "2i", 0.3848, 0.1074, 0.1315], ["O", "2i", 0.0363, 0.3695, 0.3866], ["O", "2i", 0.0429, 0.7493, 0.0766], ["O", "2i", 0.1081, 0.3833, 0.7859], ["O", "2i", 0.1365, 0.7595, 0.4035], ["O", "2i", 0.1473, 0.4444, 0.0741], ["O", "2i", 0.2937, 0.6294, 0.6757], ["O", "2i", 0.3143, 0.4605, 0.4446], ["O", "2i", 0.3246, 0.6796, 0.2625], ["O", "2i", 0.3235, 0.6961, 0.9565], ["O", "2i", 0.3955, 0.4141, 0.0976], ["O", "2i", 0.4682, 0.7505, 0.5571]], "relaxed_in": "r²SCAN+rVV10", "starting_structure": "a measured one from the Crystallography Open Database"}, "ground_state": {"method": "r²SCAN+rVV10", "program": "dft", "energy_above_hull_meV_per_atom": 160, "band_gap_eV": 0.64, "magnetic_order": "ferromagnetic", "kind_of_order_is_decided_in_this_method": false}, "notes_on_the_results": {"notes": ["With 2% less and more volume (steps of 0.02 in ln V), and the shape and atoms relaxed, in the same magnetic order, the pressure changes by +0.50 and −0.51 GPa, which is a bulk modulus of 25.4 GPa. Each 1% of volume changes a by 0.39%, b by 0.06% and c by 0.56%, and the angles too.", "The r²SCAN+rVV10 gap changes by −122 meV when squeezed and by −107 meV when stretched. Those make no single slope. The squeezed side alone gives a dE/d ln V of 6.10 eV and the stretched side −5.36, and neither counts as a result.", "The least direct gap changes by −115 meV when squeezed and by −102 meV when stretched. Those make no single slope. The squeezed side alone gives a dE/d ln V of 5.75 eV and the stretched side −5.12, and neither counts as a result.", "The integral of the spin density's size, which is 0.16 μB per atom, changes by −0.19% when squeezed and by −0.29% when stretched, so d ln m/d ln V is −0.03. The net moment doesn't change.", "Its elastic constants didn't settle whether the structure is mechanically stable, and these results are for it with its symmetry kept.", "The remaining notes are on the crystal's structure and ground state.", "The crystal's relaxation moved far from the starting structure.", "Its volume ends 6% smaller than in the measured structure from which it began. The calculation leaves out thermal and zero-point expansion.", "Its Eu has a moment of about 6 μB, which marks it as trivalent, or nearly so. The real trivalent ion has no moment in its ground state, since its orbital moment, which is left out here, cancels its spin. r²SCAN+rVV10 also puts its one empty majority-spin 4f level at or just above the Fermi level, which closes any real gap or makes it far too narrow.", "The magnetic order is undecided, since the lowest states are too close to rank with confidence."]}, "run_times": {"this_property": ["r²SCAN+rVV10 relaxation in a fixed cell, 11 runs (78 atoms, 54 k-points, spin-polarised): from 3.0 min (1 step) to 14 min (8 steps) on 16 vCPUs (Intel Xeon), summing to 1.7 h.", "r²SCAN+rVV10 single point with band energies, 3 runs (78 atoms, 54 k-points, spin-polarised): from 2.6 min to 4.3 min (both of those: bands at 57 k-points) on 16 vCPUs (Intel Xeon), summing to 10 min.", "Together these used 30 vCPU-hours."]}}